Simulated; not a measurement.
{"material": "VNi₃ on H-terminated diamond(110)", "family": "contacts to diamond", "design": {"semiconductor": "diamond", "face": "(110)", "contact": "VNi3", "termination": "H"}, "name": "VNi₃ on H-terminated diamond(110)", "semiconductor": "diamond", "semiconductor_face": "(110)", "contact": "VNi3", "contact_structure": "relaxed from COD 1537762", "contact_space_group": "I4/mmm", "spin": "none, so any magnetic order is left out", "terminating_element": "H", "segregated_element": null, "method": "Periodic cells of alternating semiconductor and contact, each with two interfaces and its own orientation of the contact, which takes the strain. The learned potential PET-MAD chose each cell's endings and arrangement. Our DFT code then relaxed all but the semiconductor's middle in r²SCAN (PAW, 480 eV). A barrier joins r²SCAN's Fermi level to the bulk's HSE06 band edges through the electrostatic potential in that middle, with spin–orbit coupling in the valence edge. It and the interface energy are means of the cell's two interfaces. The interface energy is against the bulk semiconductor and the strained contact, whose strain energy is the learned potential's, at the chemical potentials given, which are in the middle of any range that is left free, and against the pure element for any added atoms. That with no reservoir has each cell at the potentials that favour it least, of those that the two crystals allow. A relaxation has settled once its forces are under 0.12 eV/Å and the next step promises under 0.03 eV, or once they are under 0.35 eV/Å and two steps have gained under 0.03 eV.", "check_against_measurements": {"summary": "This method failed its comparison with measurements on such contacts. Against published hole barriers of 38 contacts on bare or terminated diamond, it was 0.62 eV off (root mean square), and 0.31 eV too high on average. The difference between two contacts or terminations was 0.66 eV off, which ties with the 0.67 eV of predicting none. Compounds and interface energies are unchecked. That comparison came before terminated faces were made to keep their order, and a rerun of most of those cases was no better. The calculated gap is 5.30 eV, against a measured 5.47 (as quoted by Baumann and Nemanich, Journal of Applied Physics 83, 2072, 1998). So these values are this method's, and aren't known to be a real contact's.", "properties": {}}, "notes": ["every interface is clean and at 0 K; the search lets the outer 3 to 4 Å of each crystal mix, which for a reactive metal can take up most or all of the contact, as that may be only 11 Å thick", "the search is short and can miss the lowest arrangement, and the barriers have no image lowering or band bending", "the k-mesh is shifted to leave out the zone's centre, so states at a band's very edge aren't sampled; a negative barrier means that the Fermi level lies in the band, and its size is rough", "VASP supplied the band edges' small steps from the k-mesh to the true extrema, and the spin–orbit shift", "each face has one terminating atom for each of its outer atoms, and the search favoured arrangements that keep that layer on it under the contact"], "caution": "Some of these results are doubtful; see the notes after them.", "electron_barrier_eV": 4.8, "hole_barrier_eV": 0.49, "hse06_band_gap_eV": 5.3, "interface_energy_J_per_m2": 1.83, "interface_energy_with_no_reservoir_J_per_m2": 1.99, "values_are": "means over the cells", "cells_without_a_result": 0, "barrier_standard_error_eV": 0.08, "barrier_standard_error_is": "from the 0.14 eV by which such a contact's cells usually scatter", "chemical_potentials_against_the_elements_eV": {"C": 0.0, "V": -0.45, "Ni": -0.15}, "cells": [{"contact_face": "(001)", "contact_strains_percent": [2.0, -3.8], "area_angstrom2": 35.9, "formula": "C128H16Ni42V12", "electron_barrier_eV": 4.82, "hole_barrier_eV": 0.47, "interface_energy_J_per_m2": 1.65, "k_mesh": [6, 4, 1], "largest_force_eV_per_angstrom": 0.308, "relaxation_settled": true, "thickest_mixed_layer_angstrom": 0.0, "contact_atoms": 54, "contact_atoms_over_3.6_angstrom_from_the_semiconductors": 46, "structure_from_the_learned_potential": {"lattice_angstrom": [[-5.035, 0.0, 0.0], [-2.518, -7.121, 0.0], [-1.207, -2.201, 40.001]], "species": ["Ni", "Ni", "Ni", "V", "V", "V", "Ni", "Ni", "Ni", "Ni", "Ni", "Ni", "H", "H", "H", "H", "H", "H", "H", "H", "C", "C", "C", "C", "C", "C", "C", "C", "C", "C", "C", "C", "C", "C", "C", "C", "C", "C", "C", "C", "C", "C", "C", "C", "C", "C", "C", "C", "C", "C", "C", "C", "C", "C", "C", "C", "C", "C", "C", "C", "C", "C", "C", "C", "C", "C", "C", "C", "C", "C", "C", "C", "C", "C", "C", "C", "C", "C", "C", "C", "C", "C", "C", "C", "C", "C", "C", "C", "C", "C", "C", "C", "C", "C", "C", "C", "C", "C", "C", "C", "C", "C", "C", "C", "C", "C", "C", "C", "C", "C", "C", "C", "C", "C", "C", "C", "C", "C", "C", "C", "C", "C", "C", "C", "C", "C", "C", "C", "C", "C", "C", "C", "C", "C", "C", "C", "C", "C", "C", "C", "C", "C", "C", "C", "C", "C", "C", "C", "H", "H", "H", "H", "H", "H", "H", "H", "Ni", "Ni", "Ni", "Ni", "Ni", "Ni", "V", "V", "V", "Ni", "Ni", "Ni", "Ni", "Ni", "Ni", "Ni", "Ni", "Ni", "V", "Ni", "V", "Ni", "V", "Ni", "Ni", "Ni", "Ni", "Ni", "Ni", "Ni", "V", "Ni", "V", "Ni", "V", "Ni", "Ni", "Ni", "Ni", "Ni", "Ni", "Ni"], "cartesian_positions_angstrom": [[-3.151, -0.716, -14.605], [-3.155, -5.461, -14.605], [-5.671, -3.088, -14.603], [-0.634, -0.716, -14.594], [-5.673, -5.461, -14.594], [-3.154, -3.089, -14.593], [-6.93, -6.649, -12.931], [-4.412, -6.65, -12.93], [-4.41, -1.904, -12.925], [-1.898, -4.274, -12.925], [-1.895, -1.903, -12.924], [-4.413, -4.275, -12.924], [-3.765, -2.355, -10.339], [-6.296, -5.908, -10.329], [-1.253, -2.35, -10.342], [-2.516, -3.874, -10.334], [-5.029, -3.882, -10.337], [-5.041, -0.328, -10.331], [-3.776, -5.895, -10.337], [-2.523, -0.33, -10.33], [-5.036, -4.469, -9.409], [-3.78, -5.318, -9.405], [-3.778, -1.764, -9.413], [-2.522, -4.468, -9.41], [-5.037, -0.915, -9.406], [-6.296, -5.317, -9.406], [-1.26, -1.764, -9.414], [-2.519, -0.916, -9.403], [-2.518, -3.556, -8.181], [-3.776, -2.671, -8.181], [-5.034, -3.556, -8.181], [-6.293, -6.232, -8.178], [-7.551, -7.119, -8.182], [-1.258, -2.673, -8.181], [-3.775, -6.233, -8.179], [-5.035, -7.119, -8.178], [-6.291, -5.339, -6.92], [-3.78, -1.781, -6.919], [-5.034, -4.448, -6.92], [-5.038, -0.89, -6.924], [-1.26, -1.783, -6.919], [-2.515, -4.451, -6.922], [-3.776, -5.341, -6.92], [-2.519, -0.893, -6.921], [-5.034, -3.56, -5.662], [-6.293, -6.23, -5.664], [-3.776, -6.23, -5.662], [-2.517, -7.122, -5.666], [-3.776, -2.669, -5.662], [-1.261, -2.671, -5.66], [-5.035, -7.124, -5.664], [-2.52, -3.564, -5.662], [-5.034, -4.452, -4.406], [-2.515, -0.892, -4.406], [-6.293, -5.34, -4.406], [-3.774, -1.779, -4.406], [-1.256, -1.779, -4.404], [-5.032, -0.891, -4.408], [-2.518, -4.454, -4.405], [-3.777, -5.34, -4.405], [-5.036, -3.561, -3.147], [-6.294, -6.231, -3.147], [-2.518, -3.561, -3.147], [-3.777, -6.231, -3.147], [-2.518, 0.0, -3.147], [-3.777, -2.67, -3.147], [0.0, 0.0, -3.147], [-1.259, -2.67, -3.147], [-3.777, -1.78, -1.888], [-5.036, -4.451, -1.888], [-1.259, -1.78, -1.888], [-2.518, -4.451, -1.888], [-3.777, -5.341, -1.888], [-2.518, -0.89, -1.888], [-6.294, -5.341, -1.888], [-5.036, -0.89, -1.888], [-2.518, 0.0, -0.629], [-3.777, -2.67, -0.629], [0.0, 0.0, -0.629], [-1.259, -2.67, -0.629], [-2.518, -3.561, -0.629], [-3.777, -6.231, -0.629], [-5.036, -3.561, -0.629], [-6.294, -6.231, -0.629], [-3.777, -5.341, 0.629], [-2.518, -0.89, 0.629], [-6.294, -5.341, 0.629], [-5.036, -0.89, 0.629], [-1.259, -1.78, 0.629], [-2.518, -4.451, 0.629], [-3.777, -1.78, 0.629], [-5.036, -4.451, 0.629], [-2.518, -3.561, 1.888], [-3.777, -6.231, 1.888], [-5.036, -3.561, 1.888], [-6.294, -6.231, 1.888], [0.0, 0.0, 1.888], [-1.259, -2.67, 1.888], [-2.518, 0.0, 1.888], [-3.777, -2.67, 1.888], [-1.259, -1.78, 3.147], [-2.518, -4.451, 3.147], [-3.777, -1.78, 3.147], [-5.036, -4.451, 3.147], [-6.294, -5.341, 3.147], [-5.036, -0.89, 3.147], [-3.777, -5.341, 3.147], [-2.518, -0.89, 3.147], [-3.774, -6.233, 4.407], [-2.516, -7.121, 4.406], [-5.033, -7.122, 4.406], [-6.292, -6.234, 4.404], [-1.255, -2.672, 4.405], [-5.032, -3.56, 4.408], [-2.514, -3.559, 4.406], [-3.773, -2.672, 4.405], [-3.771, -5.341, 5.662], [-2.512, -0.889, 5.666], [-6.289, -5.341, 5.66], [-5.028, -0.89, 5.661], [-1.252, -1.781, 5.662], [-2.514, -4.45, 5.663], [-5.029, -4.45, 5.666], [-3.771, -1.783, 5.662], [-1.254, -2.673, 6.918], [-3.769, -2.669, 6.92], [-3.771, -6.229, 6.918], [-2.513, -3.56, 6.919], [-6.29, -6.23, 6.918], [-5.028, -3.557, 6.921], [-2.513, 0.004, 6.92], [-2.513, -7.12, 6.916], [-1.257, -1.778, 8.178], [-3.772, -5.338, 8.18], [-3.776, -1.776, 8.179], [-2.514, -4.452, 8.178], [-5.035, -0.89, 8.175], [-5.029, -4.451, 8.179], [-6.289, -5.334, 8.175], [-2.516, -0.892, 8.176], [-3.776, -6.249, 9.409], [-5.035, -7.099, 9.403], [-6.294, -6.249, 9.402], [-5.032, -3.536, 9.405], [-2.517, -7.096, 9.4], [-1.259, -2.691, 9.405], [-2.518, -3.54, 9.406], [-3.773, -2.686, 9.409], [-3.78, -5.658, 10.332], [-6.296, -5.66, 10.326], [-5.035, -0.555, 10.331], [-2.512, -0.568, 10.327], [-5.031, -4.122, 10.333], [-2.519, -4.131, 10.331], [-1.26, -2.095, 10.327], [-3.774, -2.098, 10.335], [-5.616, -4.098, 12.914], [-3.096, -4.1, 12.914], [-3.096, -6.472, 12.918], [-5.615, -6.473, 12.918], [-5.619, -1.724, 12.919], [-3.1, -1.725, 12.918], [-6.875, -5.286, 14.584], [-4.36, -2.913, 14.585], [-1.844, -0.538, 14.586], [-4.357, -5.284, 14.593], [-1.841, -2.913, 14.594], [-4.361, -0.538, 14.595], [-5.619, -1.726, 16.405], [-3.101, -1.726, 16.405], [-5.618, -6.473, 16.405], [-3.1, -6.473, 16.406], [-3.1, -4.1, 16.405], [-5.617, -4.1, 16.406], [-4.36, -5.287, 18.19], [-4.359, -2.913, 18.201], [-1.842, -2.914, 18.19], [-1.841, -0.539, 18.201], [-4.36, -0.54, 18.19], [-6.876, -5.287, 18.201], [-5.619, -4.101, 19.995], [-3.101, -4.101, 19.996], [-3.101, -1.727, 19.996], [-5.619, -1.727, 19.996], [-3.101, -6.475, 19.995], [-5.619, -6.475, 19.996], [-1.843, -0.541, 21.803], [-4.36, -5.288, 21.79], [-6.878, -5.288, 21.802], [-1.842, -2.914, 21.791], [-4.36, -2.915, 21.803], [-4.36, -0.541, 21.791], [-5.62, -6.476, 23.585], [-3.102, -6.476, 23.586], [-3.101, -4.102, 23.585], [-5.619, -4.102, 23.586], [-5.62, -1.728, 23.587], [-3.102, -1.728, 23.587]]}, "structure_relaxed_in_r2scan": {"lattice_angstrom": [[-5.035, 0.0, 0.0], [-2.518, -7.121, 0.0], [-1.207, -2.189, 39.967]], "species": ["Ni", "Ni", "Ni", "V", "V", "V", "Ni", "Ni", "Ni", "Ni", "Ni", "Ni", "H", "H", "H", "H", "H", "H", "H", "H", "C", "C", "C", "C", "C", "C", "C", "C", "C", "C", "C", "C", "C", "C", "C", "C", "C", "C", "C", "C", "C", "C", "C", "C", "C", "C", "C", "C", "C", "C", "C", "C", "C", "C", "C", "C", "C", "C", "C", "C", "C", "C", "C", "C", "C", "C", "C", "C", "C", "C", "C", "C", "C", "C", "C", "C", "C", "C", "C", "C", "C", "C", "C", "C", "C", "C", "C", "C", "C", "C", "C", "C", "C", "C", "C", "C", "C", "C", "C", "C", "C", "C", "C", "C", "C", "C", "C", "C", "C", "C", "C", "C", "C", "C", "C", "C", "C", "C", "C", "C", "C", "C", "C", "C", "C", "C", "C", "C", "C", "C", "C", "C", "C", "C", "C", "C", "C", "C", "C", "C", "C", "C", "C", "C", "C", "C", "C", "C", "H", "H", "H", "H", "H", "H", "H", "H", "Ni", "Ni", "Ni", "Ni", "Ni", "Ni", "V", "V", "V", "Ni", "Ni", "Ni", "Ni", "Ni", "Ni", "Ni", "Ni", "Ni", "V", "Ni", "V", "Ni", "V", "Ni", "Ni", "Ni", "Ni", "Ni", "Ni", "Ni", "V", "Ni", "V", "Ni", "V", "Ni", "Ni", "Ni", "Ni", "Ni", "Ni", "Ni"], "cartesian_positions_angstrom": [[-3.149, -0.722, -14.534], [-3.156, -5.471, -14.534], [-5.671, -3.097, -14.536], [-0.632, -0.723, -14.585], [-5.674, -5.47, -14.585], [-3.153, -3.097, -14.588], [-6.929, -6.657, -12.876], [-4.411, -6.657, -12.876], [-4.404, -1.912, -12.881], [-1.903, -4.282, -12.881], [-1.887, -1.91, -12.88], [-4.419, -4.283, -12.88], [-3.769, -2.335, -10.347], [-6.289, -5.906, -10.352], [-1.252, -2.335, -10.344], [-2.507, -3.898, -10.35], [-5.026, -3.894, -10.348], [-5.036, -0.322, -10.351], [-3.771, -5.908, -10.35], [-2.515, -0.321, -10.344], [-5.033, -4.473, -9.415], [-3.775, -5.324, -9.422], [-3.778, -1.752, -9.416], [-2.516, -4.477, -9.415], [-5.037, -0.903, -9.42], [-6.291, -5.323, -9.422], [-1.261, -1.751, -9.413], [-2.519, -0.903, -9.415], [-2.515, -3.559, -8.19], [-3.776, -2.674, -8.19], [-5.035, -3.559, -8.188], [-6.291, -6.232, -8.19], [-7.552, -7.117, -8.187], [-1.258, -2.671, -8.187], [-3.775, -6.23, -8.188], [-5.032, -7.118, -8.184], [-6.293, -5.346, -6.923], [-3.776, -1.784, -6.924], [-5.035, -4.451, -6.926], [-5.034, -0.888, -6.926], [-1.258, -1.781, -6.922], [-2.516, -4.451, -6.928], [-3.776, -5.344, -6.922], [-2.518, -0.888, -6.923], [-5.035, -3.564, -5.668], [-6.293, -6.234, -5.664], [-3.774, -6.233, -5.664], [-2.516, -7.124, -5.665], [-3.776, -2.673, -5.665], [-1.258, -2.673, -5.666], [-5.033, -7.123, -5.663], [-2.517, -3.562, -5.671], [-5.036, -4.451, -4.408], [-2.518, -0.89, -4.405], [-6.294, -5.34, -4.408], [-3.776, -1.779, -4.408], [-1.259, -1.778, -4.409], [-5.036, -0.89, -4.405], [-2.518, -4.45, -4.41], [-3.776, -5.34, -4.407], [-5.036, -3.561, -3.147], [-6.294, -6.231, -3.147], [-2.518, -3.561, -3.147], [-3.777, -6.231, -3.147], [-2.518, 0.0, -3.147], [-3.777, -2.67, -3.147], [0.0, 0.0, -3.147], [-1.259, -2.67, -3.147], [-3.777, -1.78, -1.888], [-5.036, -4.451, -1.888], [-1.259, -1.78, -1.888], [-2.518, -4.451, -1.888], [-3.777, -5.341, -1.888], [-2.518, -0.89, -1.888], [-6.294, -5.341, -1.888], [-5.036, -0.89, -1.888], [-2.518, 0.0, -0.629], [-3.777, -2.67, -0.629], [0.0, 0.0, -0.629], [-1.259, -2.67, -0.629], [-2.518, -3.561, -0.629], [-3.777, -6.231, -0.629], [-5.036, -3.561, -0.629], [-6.294, -6.231, -0.629], [-3.777, -5.341, 0.629], [-2.518, -0.89, 0.629], [-6.294, -5.341, 0.629], [-5.036, -0.89, 0.629], [-1.259, -1.78, 0.629], [-2.518, -4.451, 0.629], [-3.777, -1.78, 0.629], [-5.036, -4.451, 0.629], [-2.518, -3.561, 1.888], [-3.777, -6.231, 1.888], [-5.036, -3.561, 1.888], [-6.294, -6.231, 1.888], [0.0, 0.0, 1.888], [-1.259, -2.67, 1.888], [-2.518, 0.0, 1.888], [-3.777, -2.67, 1.888], [-1.259, -1.78, 3.147], [-2.518, -4.451, 3.147], [-3.777, -1.78, 3.147], [-5.036, -4.451, 3.147], [-6.294, -5.341, 3.147], [-5.036, -0.89, 3.147], [-3.777, -5.341, 3.147], [-2.518, -0.89, 3.147], [-3.776, -6.232, 4.406], [-2.516, -7.119, 4.407], [-5.034, -7.121, 4.408], [-6.293, -6.23, 4.407], [-1.258, -2.67, 4.408], [-5.032, -3.558, 4.408], [-2.517, -3.559, 4.407], [-3.775, -2.668, 4.409], [-3.774, -5.342, 5.663], [-2.518, -0.892, 5.665], [-6.293, -5.34, 5.664], [-5.035, -0.89, 5.665], [-1.258, -1.78, 5.667], [-2.516, -4.452, 5.665], [-5.033, -4.454, 5.664], [-3.777, -1.78, 5.67], [-1.256, -2.669, 6.925], [-3.774, -2.673, 6.925], [-3.776, -6.227, 6.921], [-2.513, -3.563, 6.922], [-6.294, -6.226, 6.923], [-5.034, -3.564, 6.922], [-2.518, -0.002, 6.923], [-2.518, -7.119, 6.922], [-1.262, -1.774, 8.185], [-3.775, -5.335, 8.184], [-3.781, -1.774, 8.182], [-2.517, -4.454, 8.187], [-5.039, -0.889, 8.185], [-5.035, -4.456, 8.185], [-6.294, -5.339, 8.189], [-2.522, -0.891, 8.188], [-3.783, -6.242, 9.415], [-5.042, -7.092, 9.411], [-6.301, -6.246, 9.421], [-5.036, -3.543, 9.414], [-2.526, -7.094, 9.412], [-1.258, -2.693, 9.409], [-2.515, -3.541, 9.416], [-3.776, -2.695, 9.406], [-3.787, -5.658, 10.343], [-6.305, -5.664, 10.352], [-5.038, -0.559, 10.338], [-2.523, -0.559, 10.338], [-5.033, -4.132, 10.343], [-2.512, -4.128, 10.346], [-1.26, -2.107, 10.337], [-3.78, -2.112, 10.337], [-5.61, -4.098, 12.902], [-3.092, -4.1, 12.903], [-3.103, -6.472, 12.906], [-5.622, -6.471, 12.908], [-5.624, -1.724, 12.902], [-3.106, -1.725, 12.902], [-6.875, -5.285, 14.612], [-4.358, -2.912, 14.61], [-1.845, -0.538, 14.611], [-4.357, -5.284, 14.561], [-1.84, -2.911, 14.559], [-4.363, -0.539, 14.56], [-5.619, -1.725, 16.404], [-3.101, -1.725, 16.401], [-5.619, -6.472, 16.404], [-3.101, -6.472, 16.401], [-3.1, -4.098, 16.404], [-5.617, -4.098, 16.401], [-4.359, -5.285, 18.202], [-4.359, -2.912, 18.186], [-1.842, -2.911, 18.203], [-1.842, -0.538, 18.186], [-4.36, -0.538, 18.202], [-6.877, -5.285, 18.186], [-5.618, -4.098, 19.998], [-3.1, -4.098, 19.996], [-3.101, -1.725, 19.998], [-5.618, -1.725, 19.996], [-3.101, -6.472, 19.998], [-5.619, -6.472, 19.996], [-1.842, -0.538, 21.791], [-4.36, -5.285, 21.808], [-6.877, -5.285, 21.791], [-1.842, -2.912, 21.807], [-4.359, -2.912, 21.791], [-4.36, -0.538, 21.807], [-5.62, -6.472, 23.592], [-3.102, -6.472, 23.589], [-3.1, -4.098, 23.592], [-5.618, -4.098, 23.589], [-5.618, -1.725, 23.593], [-3.101, -1.725, 23.589]]}}, {"contact_face": "(110)", "contact_strains_percent": [2.0, -0.1], "area_angstrom2": 35.9, "formula": "C128H16Ni34V10", "electron_barrier_eV": 4.73, "hole_barrier_eV": 0.57, "interface_energy_J_per_m2": 1.91, "k_mesh": [6, 4, 1], "largest_force_eV_per_angstrom": 0.203, "relaxation_settled": true, "thickest_mixed_layer_angstrom": 0.0, "contact_atoms": 44, "contact_atoms_over_3.6_angstrom_from_the_semiconductors": 36, "structure_from_the_learned_potential": {"lattice_angstrom": [[5.035, 0.0, 0.0], [0.0, 7.121, 0.0], [0.015, 3.392, 37.223]], "species": ["Ni", "Ni", "Ni", "Ni", "V", "V", "Ni", "Ni", "Ni", "Ni", "Ni", "Ni", "H", "H", "H", "H", "H", "H", "H", "H", "C", "C", "C", "C", "C", "C", "C", "C", "C", "C", "C", "C", "C", "C", "C", "C", "C", "C", "C", "C", "C", "C", "C", "C", "C", "C", "C", "C", "C", "C", "C", "C", "C", "C", "C", "C", "C", "C", "C", "C", "C", "C", "C", "C", "C", "C", "C", "C", "C", "C", "C", "C", "C", "C", "C", "C", "C", "C", "C", "C", "C", "C", "C", "C", "C", "C", "C", "C", "C", "C", "C", "C", "C", "C", "C", "C", "C", "C", "C", "C", "C", "C", "C", "C", "C", "C", "C", "C", "C", "C", "C", "C", "C", "C", "C", "C", "C", "C", "C", "C", "C", "C", "C", "C", "C", "C", "C", "C", "C", "C", "C", "C", "C", "C", "C", "C", "C", "C", "C", "C", "C", "C", "C", "C", "C", "C", "C", "C", "H", "H", "H", "H", "H", "H", "H", "H", "Ni", "Ni", "Ni", "Ni", "Ni", "Ni", "V", "V", "Ni", "Ni", "Ni", "Ni", "V", "V", "Ni", "Ni", "Ni", "Ni", "Ni", "Ni", "V", "V", "Ni", "Ni", "Ni", "Ni", "Ni", "Ni", "V", "V", "Ni", "Ni"], "cartesian_positions_angstrom": [[4.966, 6.724, -14.96], [2.448, 3.163, -14.96], [4.968, 3.157, -14.959], [2.45, 6.718, -14.959], [3.719, 4.938, -13.722], [1.201, 1.377, -13.722], [1.188, 4.946, -13.632], [3.705, 1.385, -13.632], [4.992, 3.148, -12.581], [2.472, 6.71, -12.581], [4.995, 6.753, -12.581], [2.479, 3.193, -12.581], [0.004, 3.243, -10.344], [2.521, 6.802, -10.342], [0.007, 6.8, -10.34], [2.522, 3.244, -10.344], [1.262, 4.766, -10.328], [1.263, 1.211, -10.33], [3.778, 1.214, -10.329], [3.781, 4.771, -10.33], [1.259, 1.798, -9.406], [1.259, 5.355, -9.406], [2.517, 6.208, -9.402], [0.0, 2.648, -9.405], [3.775, 1.799, -9.405], [0.001, 6.207, -9.399], [2.517, 2.65, -9.404], [3.777, 5.359, -9.408], [0.001, 0.007, -8.179], [-0.002, 3.565, -8.182], [2.517, 3.567, -8.18], [2.515, 0.005, -8.18], [1.257, 4.445, -8.175], [1.258, 0.889, -8.175], [3.776, 4.448, -8.178], [3.775, 0.884, -8.178], [1.256, 5.341, -6.919], [3.778, 5.338, -6.918], [1.26, 1.782, -6.917], [3.776, 1.778, -6.921], [-0.001, 2.67, -6.921], [2.52, 2.672, -6.919], [-0.002, 6.232, -6.92], [2.518, 6.227, -6.923], [0.0, 3.557, -5.662], [1.258, 4.45, -5.664], [1.26, 0.889, -5.663], [3.772, 0.888, -5.664], [2.517, 3.559, -5.66], [3.777, 4.448, -5.662], [2.516, -0.006, -5.664], [-0.002, 0.001, -5.663], [0.0, 2.669, -4.403], [2.519, 2.668, -4.404], [1.258, 1.779, -4.406], [2.518, 6.229, -4.404], [1.26, 5.339, -4.406], [0.002, 6.231, -4.406], [3.778, 5.34, -4.406], [3.778, 1.778, -4.406], [0.0, 0.0, -3.147], [3.777, 4.451, -3.147], [0.0, 3.561, -3.147], [3.777, 0.89, -3.147], [2.518, 0.0, -3.147], [1.259, 4.451, -3.147], [2.518, 3.561, -3.147], [1.259, 0.89, -3.147], [1.259, 1.78, -1.888], [0.0, 6.231, -1.888], [1.259, 5.341, -1.888], [0.0, 2.67, -1.888], [3.777, 1.78, -1.888], [2.518, 6.231, -1.888], [3.777, 5.341, -1.888], [2.518, 2.67, -1.888], [2.518, 3.561, -0.629], [1.259, 0.89, -0.629], [2.518, 0.0, -0.629], [1.259, 4.451, -0.629], [0.0, 3.561, -0.629], [3.777, 0.89, -0.629], [0.0, 0.0, -0.629], [3.777, 4.451, -0.629], [3.777, 5.341, 0.629], [2.518, 2.67, 0.629], [3.777, 1.78, 0.629], [2.518, 6.231, 0.629], [1.259, 5.341, 0.629], [0.0, 2.67, 0.629], [1.259, 1.78, 0.629], [0.0, 6.231, 0.629], [0.0, 0.0, 1.888], [3.777, 4.451, 1.888], [0.0, 3.561, 1.888], [3.777, 0.89, 1.888], [2.518, 0.0, 1.888], [1.259, 4.451, 1.888], [2.518, 3.561, 1.888], [1.259, 0.89, 1.888], [1.259, 1.78, 3.147], [0.0, 6.231, 3.147], [1.259, 5.341, 3.147], [0.0, 2.67, 3.147], [3.777, 1.78, 3.147], [2.518, 6.231, 3.147], [3.777, 5.341, 3.147], [2.518, 2.67, 3.147], [1.261, 4.45, 4.404], [2.519, -0.001, 4.406], [1.259, 0.887, 4.403], [3.776, 0.892, 4.406], [5.036, 3.561, 4.405], [-0.002, -0.001, 4.406], [2.52, 3.561, 4.405], [3.778, 4.451, 4.406], [3.778, 1.783, 5.662], [2.518, 6.23, 5.664], [0.004, 2.67, 5.662], [2.517, 2.671, 5.662], [1.259, 5.338, 5.663], [0.002, 6.234, 5.667], [1.26, 1.776, 5.661], [3.779, 5.341, 5.662], [-0.001, 3.561, 6.918], [3.778, 4.455, 6.921], [1.263, 0.892, 6.922], [2.52, 7.119, 6.922], [1.258, 4.451, 6.922], [2.52, 3.562, 6.919], [5.037, 7.125, 6.924], [3.777, 0.893, 6.918], [3.775, 5.346, 8.18], [1.26, 1.786, 8.18], [2.519, 2.668, 8.181], [1.262, 5.343, 8.182], [3.778, 1.787, 8.176], [0.002, 6.223, 8.18], [0.001, 2.668, 8.18], [2.518, 6.23, 8.184], [1.256, 4.429, 9.409], [2.517, 3.584, 9.406], [3.78, 4.429, 9.404], [2.517, 0.025, 9.408], [-0.001, 0.026, 9.399], [1.259, 0.875, 9.409], [0.001, 3.576, 9.41], [3.776, 0.876, 9.405], [1.259, 5.016, 10.332], [3.778, 5.015, 10.328], [1.265, 1.462, 10.332], [3.776, 1.466, 10.326], [2.517, 2.993, 10.348], [-0.0, 6.557, 10.342], [2.518, 6.557, 10.351], [0.003, 2.985, 10.353], [4.988, 6.541, 12.582], [2.472, 2.98, 12.582], [2.464, 6.548, 12.583], [4.983, 2.988, 12.583], [1.204, 1.208, 13.633], [3.721, 4.768, 13.633], [3.722, 1.213, 13.721], [1.204, 4.774, 13.721], [2.462, 2.991, 14.96], [4.98, 6.552, 14.96], [2.464, 6.553, 14.961], [4.982, 2.992, 14.961], [1.203, 1.21, 16.128], [3.721, 4.771, 16.128], [1.204, 4.772, 16.16], [3.722, 1.212, 16.16], [2.463, 6.552, 17.388], [4.981, 2.992, 17.388], [4.981, 6.551, 17.389], [2.463, 2.991, 17.389], [3.722, 1.211, 18.611], [1.204, 4.771, 18.611], [3.722, 4.772, 18.612], [1.205, 1.212, 18.612], [4.981, 6.552, 19.836], [2.463, 2.991, 19.836], [2.463, 6.552, 19.836], [4.981, 2.992, 19.836], [1.202, 1.212, 21.094], [3.72, 4.772, 21.094], [1.205, 4.772, 21.064], [3.723, 1.211, 21.064]]}, "structure_relaxed_in_r2scan": {"lattice_angstrom": [[5.035, 0.0, 0.0], [0.0, 7.121, 0.0], [-0.003, 3.307, 37.209]], "species": ["Ni", "Ni", "Ni", "Ni", "V", "V", "Ni", "Ni", "Ni", "Ni", "Ni", "Ni", "H", "H", "H", "H", "H", "H", "H", "H", "C", "C", "C", "C", "C", "C", "C", "C", "C", "C", "C", "C", "C", "C", "C", "C", "C", "C", "C", "C", "C", "C", "C", "C", "C", "C", "C", "C", "C", "C", "C", "C", "C", "C", "C", "C", "C", "C", "C", "C", "C", "C", "C", "C", "C", "C", "C", "C", "C", "C", "C", "C", "C", "C", "C", "C", "C", "C", "C", "C", "C", "C", "C", "C", "C", "C", "C", "C", "C", "C", "C", "C", "C", "C", "C", "C", "C", "C", "C", "C", "C", "C", "C", "C", "C", "C", "C", "C", "C", "C", "C", "C", "C", "C", "C", "C", "C", "C", "C", "C", "C", "C", "C", "C", "C", "C", "C", "C", "C", "C", "C", "C", "C", "C", "C", "C", "C", "C", "C", "C", "C", "C", "C", "C", "C", "C", "C", "C", "H", "H", "H", "H", "H", "H", "H", "H", "Ni", "Ni", "Ni", "Ni", "Ni", "Ni", "V", "V", "Ni", "Ni", "Ni", "Ni", "V", "V", "Ni", "Ni", "Ni", "Ni", "Ni", "Ni", "V", "V", "Ni", "Ni", "Ni", "Ni", "Ni", "Ni", "V", "V", "Ni", "Ni"], "cartesian_positions_angstrom": [[4.986, 6.796, -14.947], [2.468, 3.235, -14.947], [4.986, 3.235, -14.947], [2.468, 6.796, -14.947], [3.729, 5.017, -13.75], [1.211, 1.456, -13.75], [1.21, 5.017, -13.611], [3.728, 1.457, -13.611], [4.991, 3.239, -12.58], [2.473, 6.8, -12.58], [4.993, 6.804, -12.58], [2.475, 3.244, -12.58], [-0.002, 3.23, -10.357], [2.513, 6.792, -10.353], [-0.005, 6.791, -10.355], [2.513, 3.23, -10.358], [1.252, 4.772, -10.335], [1.256, 1.209, -10.34], [3.772, 1.213, -10.339], [3.773, 4.769, -10.335], [1.255, 1.795, -9.416], [1.254, 5.356, -9.412], [2.513, 6.205, -9.411], [-0.003, 2.645, -9.414], [3.773, 1.796, -9.415], [-0.005, 6.204, -9.414], [2.514, 2.644, -9.416], [3.772, 5.354, -9.412], [-0.005, 0.0, -8.188], [-0.001, 3.561, -8.188], [2.514, 3.56, -8.188], [2.514, 0.004, -8.187], [1.257, 4.445, -8.182], [1.253, 0.885, -8.185], [3.774, 4.442, -8.182], [3.773, 0.886, -8.184], [1.258, 5.337, -6.92], [3.773, 5.336, -6.922], [1.254, 1.776, -6.923], [3.775, 1.774, -6.92], [-0.004, 2.667, -6.923], [2.515, 2.664, -6.925], [-0.002, 6.226, -6.925], [2.516, 6.23, -6.923], [-0.001, 3.557, -5.664], [1.26, 4.446, -5.663], [1.256, 0.885, -5.666], [3.777, 0.883, -5.664], [2.516, 3.552, -5.666], [3.773, 4.445, -5.664], [2.516, -0.003, -5.664], [-0.001, -0.008, -5.665], [-0.0, 2.667, -4.404], [2.518, 2.666, -4.403], [1.258, 1.776, -4.408], [2.516, 6.228, -4.404], [1.257, 5.339, -4.406], [-0.002, 6.227, -4.403], [3.775, 5.338, -4.407], [3.777, 1.776, -4.408], [0.0, 0.0, -3.147], [3.777, 4.451, -3.147], [0.0, 3.561, -3.147], [3.777, 0.89, -3.147], [2.518, 0.0, -3.147], [1.259, 4.451, -3.147], [2.518, 3.561, -3.147], [1.259, 0.89, -3.147], [1.259, 1.78, -1.888], [0.0, 6.231, -1.888], [1.259, 5.341, -1.888], [0.0, 2.67, -1.888], [3.777, 1.78, -1.888], [2.518, 6.231, -1.888], [3.777, 5.341, -1.888], [2.518, 2.67, -1.888], [2.518, 3.561, -0.629], [1.259, 0.89, -0.629], [2.518, 0.0, -0.629], [1.259, 4.451, -0.629], [0.0, 3.561, -0.629], [3.777, 0.89, -0.629], [0.0, 0.0, -0.629], [3.777, 4.451, -0.629], [3.777, 5.341, 0.629], [2.518, 2.67, 0.629], [3.777, 1.78, 0.629], [2.518, 6.231, 0.629], [1.259, 5.341, 0.629], [0.0, 2.67, 0.629], [1.259, 1.78, 0.629], [0.0, 6.231, 0.629], [0.0, 0.0, 1.888], [3.777, 4.451, 1.888], [0.0, 3.561, 1.888], [3.777, 0.89, 1.888], [2.518, 0.0, 1.888], [1.259, 4.451, 1.888], [2.518, 3.561, 1.888], [1.259, 0.89, 1.888], [1.259, 1.78, 3.147], [0.0, 6.231, 3.147], [1.259, 5.341, 3.147], [0.0, 2.67, 3.147], [3.777, 1.78, 3.147], [2.518, 6.231, 3.147], [3.777, 5.341, 3.147], [2.518, 2.67, 3.147], [1.258, 4.45, 4.405], [2.519, 0.002, 4.405], [1.259, 0.89, 4.405], [3.777, 0.893, 4.407], [5.032, 3.564, 4.404], [-0.001, 0.002, 4.405], [2.517, 3.562, 4.405], [3.774, 4.454, 4.407], [3.776, 1.786, 5.664], [2.514, 6.233, 5.664], [0.001, 2.674, 5.664], [2.515, 2.673, 5.665], [1.257, 5.341, 5.663], [0.0, 6.234, 5.665], [1.258, 1.781, 5.662], [3.775, 5.347, 5.663], [-0.002, 3.564, 6.923], [3.775, 4.456, 6.92], [1.255, 0.892, 6.921], [2.516, 7.124, 6.921], [1.258, 4.453, 6.923], [2.518, 3.563, 6.923], [5.031, 7.124, 6.923], [3.774, 0.895, 6.921], [3.773, 5.347, 8.182], [1.258, 1.785, 8.182], [2.514, 2.671, 8.189], [1.258, 5.344, 8.186], [3.775, 1.791, 8.18], [-0.002, 6.226, 8.184], [0.0, 2.671, 8.188], [2.515, 6.23, 8.185], [1.257, 4.434, 9.417], [2.515, 3.584, 9.417], [3.773, 4.435, 9.412], [2.515, 0.027, 9.411], [-0.0, 0.023, 9.41], [1.256, 0.876, 9.414], [-0.003, 3.587, 9.414], [3.776, 0.873, 9.405], [1.257, 5.019, 10.341], [3.772, 5.018, 10.335], [1.258, 1.46, 10.337], [3.775, 1.46, 10.329], [2.514, 2.997, 10.358], [0.001, 6.557, 10.351], [2.514, 6.562, 10.353], [-0.001, 3.0, 10.356], [4.992, 6.528, 12.566], [2.474, 2.967, 12.566], [2.472, 6.532, 12.566], [4.99, 2.971, 12.566], [1.21, 1.194, 13.597], [3.728, 4.754, 13.597], [3.729, 1.195, 13.737], [1.211, 4.756, 13.737], [2.468, 2.977, 14.933], [4.985, 6.537, 14.933], [2.468, 6.538, 14.933], [4.985, 2.977, 14.933], [1.208, 1.198, 16.107], [3.726, 4.758, 16.107], [1.208, 4.758, 16.15], [3.726, 1.198, 16.15], [2.466, 6.54, 17.373], [4.984, 2.98, 17.373], [4.984, 6.54, 17.373], [2.466, 2.979, 17.373], [3.724, 1.2, 18.598], [1.206, 4.761, 18.598], [3.724, 4.761, 18.598], [1.206, 1.2, 18.598], [4.983, 6.542, 19.823], [2.465, 2.982, 19.823], [2.465, 6.542, 19.823], [4.983, 2.982, 19.823], [1.206, 1.202, 21.089], [3.724, 4.763, 21.089], [1.206, 4.763, 21.046], [3.724, 1.202, 21.046]]}}, {"contact_face": "(110)", "contact_strains_percent": [2.0, -0.1], "area_angstrom2": 53.8, "formula": "C192H24Ni51V15", "electron_barrier_eV": 4.86, "hole_barrier_eV": 0.44, "interface_energy_J_per_m2": 1.93, "k_mesh": [6, 2, 1], "largest_force_eV_per_angstrom": 0.273, "relaxation_settled": true, "thickest_mixed_layer_angstrom": 0.0, "contact_atoms": 66, "contact_atoms_over_3.6_angstrom_from_the_semiconductors": 54, "structure_from_the_learned_potential": {"lattice_angstrom": [[2.518, 3.561, 0.0], [-10.071, 7.121, 0.0], [-1.27, 1.678, 37.372]], "species": ["Ni", "Ni", "Ni", "Ni", "Ni", "Ni", "V", "V", "V", "Ni", "Ni", "Ni", "Ni", "Ni", "Ni", "Ni", "Ni", "Ni", "H", "H", "H", "H", "H", "H", "H", "H", "H", "H", "H", "H", "C", "C", "C", "C", "C", "C", "C", "C", "C", "C", "C", "C", "C", "C", "C", "C", "C", "C", "C", "C", "C", "C", "C", "C", "C", "C", "C", "C", "C", "C", "C", "C", "C", "C", "C", "C", "C", "C", "C", "C", "C", "C", "C", "C", "C", "C", "C", "C", "C", "C", "C", "C", "C", "C", "C", "C", "C", "C", "C", "C", "C", "C", "C", "C", "C", "C", "C", "C", "C", "C", "C", "C", "C", "C", "C", "C", "C", "C", "C", "C", "C", "C", "C", "C", "C", "C", "C", "C", "C", "C", "C", "C", "C", "C", "C", "C", "C", "C", "C", "C", "C", "C", "C", "C", "C", "C", "C", "C", "C", "C", "C", "C", "C", "C", "C", "C", "C", "C", "C", "C", "C", "C", "C", "C", "C", "C", "C", "C", "C", "C", "C", "C", "C", "C", "C", "C", "C", "C", "C", "C", "C", "C", "C", "C", "C", "C", "C", "C", "C", "C", "C", "C", "C", "C", "C", "C", "C", "C", "C", "C", "C", "C", "C", "C", "C", "C", "C", "C", "C", "C", "C", "C", "C", "C", "C", "C", "C", "C", "C", "C", "C", "C", "C", "C", "C", "C", "C", "C", "C", "C", "C", "C", "H", "H", "H", "H", "H", "H", "H", "H", "H", "H", "H", "H", "Ni", "Ni", "Ni", "Ni", "Ni", "Ni", "Ni", "Ni", "Ni", "V", "V", "V", "Ni", "Ni", "Ni", "Ni", "Ni", "Ni", "V", "V", "V", "Ni", "Ni", "Ni", "Ni", "Ni", "Ni", "Ni", "Ni", "Ni", "V", "V", "V", "Ni", "Ni", "Ni", "Ni", "Ni", "Ni", "Ni", "Ni", "Ni", "V", "V", "V", "Ni", "Ni", "Ni"], "cartesian_positions_angstrom": [[-9.806, 7.129, -15.038], [-0.575, 2.383, -15.039], [-5.607, 5.947, -15.04], [-6.449, 8.319, -15.038], [-1.412, 4.76, -15.035], [-4.77, 3.572, -15.035], [-7.706, 6.535, -13.801], [0.684, 4.161, -13.795], [-3.514, 5.349, -13.797], [-8.55, 8.904, -13.71], [-4.351, 7.734, -13.705], [-2.675, 2.983, -13.704], [-0.572, 2.386, -12.664], [-5.589, 5.944, -12.664], [-6.459, 8.302, -12.657], [-9.807, 7.119, -12.657], [-1.402, 4.755, -12.654], [-4.78, 3.551, -12.653], [-6.29, 8.343, -10.348], [-5.034, 6.801, -10.333], [-1.263, 4.787, -10.342], [0.004, 3.238, -10.342], [-7.545, 10.367, -10.347], [-2.511, 6.812, -10.34], [-6.291, 4.779, -10.331], [-8.813, 8.345, -10.342], [-7.554, 6.805, -10.33], [-2.522, 3.247, -10.334], [-3.774, 4.772, -10.332], [-1.251, 1.219, -10.335], [-6.291, 8.928, -9.406], [-5.035, 6.211, -9.405], [1.259, 1.804, -9.412], [-7.552, 6.217, -9.406], [-1.261, 5.38, -9.404], [-7.548, 9.774, -9.413], [0.0, 2.654, -9.411], [-3.778, 5.359, -9.407], [-1.262, 1.807, -9.409], [-6.292, 5.366, -9.404], [-2.519, 2.666, -9.407], [-2.524, 6.219, -9.404], [-0.005, 3.572, -8.183], [-0.002, 0.006, -8.186], [-5.033, 7.128, -8.181], [-1.262, 4.458, -8.182], [-6.292, 8.009, -8.182], [-7.553, 7.128, -8.177], [-8.813, 8.014, -8.181], [-2.519, 3.573, -8.178], [-5.035, 3.575, -8.176], [-6.297, 4.455, -8.176], [-1.26, 0.891, -8.181], [-3.775, 4.454, -8.178], [-8.814, 8.902, -6.916], [-7.556, 9.796, -6.922], [-0.003, 2.675, -6.921], [-2.521, 6.236, -6.918], [-1.26, 1.779, -6.92], [-2.515, 2.676, -6.923], [-1.261, 5.346, -6.916], [-7.554, 6.237, -6.916], [-5.034, 6.235, -6.921], [-6.295, 8.906, -6.92], [-3.777, 5.342, -6.918], [-6.294, 5.346, -6.914], [-10.076, 7.122, -5.662], [-5.04, 3.562, -5.66], [-8.818, 8.014, -5.659], [-1.264, 0.89, -5.664], [-6.297, 8.013, -5.662], [-3.78, 4.451, -5.662], [-0.005, 3.561, -5.658], [-1.261, 4.455, -5.658], [-5.037, 7.124, -5.661], [-7.557, 7.126, -5.658], [-2.519, 3.562, -5.661], [-6.296, 4.454, -5.658], [-7.551, 9.793, -4.406], [-2.516, 6.233, -4.404], [1.261, 1.782, -4.402], [-6.292, 8.905, -4.404], [-5.034, 6.233, -4.404], [0.001, 2.669, -4.404], [-1.258, 1.78, -4.405], [-1.256, 5.345, -4.4], [-3.775, 5.342, -4.405], [-7.552, 6.235, -4.404], [-2.515, 2.673, -4.403], [-6.294, 5.345, -4.401], [-7.553, 7.121, -3.147], [-6.294, 8.011, -3.147], [-2.518, 7.121, -3.147], [-3.777, 4.451, -3.147], [-5.036, 7.121, -3.147], [-3.777, 8.011, -3.147], [-2.518, 3.561, -3.147], [-1.259, 4.451, -3.147], [-7.553, 10.682, -3.147], [-8.812, 8.011, -3.147], [0.0, 3.561, -3.147], [-1.259, 0.89, -3.147], [-6.294, 8.902, -1.888], [-7.553, 6.231, -1.888], [-3.777, 5.341, -1.888], [-2.518, 6.231, -1.888], [-6.294, 5.341, -1.888], [-5.036, 6.231, -1.888], [-1.259, 5.341, -1.888], [-2.518, 2.67, -1.888], [-8.812, 8.902, -1.888], [-7.553, 9.792, -1.888], [-1.259, 1.78, -1.888], [0.0, 2.67, -1.888], [-7.553, 7.121, -0.629], [-6.294, 8.011, -0.629], [-2.518, 7.121, -0.629], [-3.777, 4.451, -0.629], [-5.036, 7.121, -0.629], [-3.777, 8.011, -0.629], [-2.518, 3.561, -0.629], [-1.259, 4.451, -0.629], [-7.553, 10.682, -0.629], [-8.812, 8.011, -0.629], [0.0, 3.561, -0.629], [1.259, 4.451, -0.629], [-6.294, 8.902, 0.629], [-7.553, 6.231, 0.629], [-3.777, 5.341, 0.629], [-2.518, 6.231, 0.629], [-6.294, 5.341, 0.629], [-5.036, 6.231, 0.629], [-1.259, 5.341, 0.629], [-2.518, 2.67, 0.629], [-8.812, 8.902, 0.629], [-7.553, 9.792, 0.629], [-1.259, 1.78, 0.629], [0.0, 2.67, 0.629], [-7.553, 7.121, 1.888], [-6.294, 8.011, 1.888], [-2.518, 7.121, 1.888], [-3.777, 4.451, 1.888], [-5.036, 7.121, 1.888], [-3.777, 8.011, 1.888], [-2.518, 3.561, 1.888], [-1.259, 4.451, 1.888], [-7.553, 10.682, 1.888], [-8.812, 8.011, 1.888], [0.0, 3.561, 1.888], [1.259, 4.451, 1.888], [-6.294, 8.902, 3.147], [-7.553, 6.231, 3.147], [-3.777, 5.341, 3.147], [-2.518, 6.231, 3.147], [-6.294, 5.341, 3.147], [-5.036, 6.231, 3.147], [-1.259, 5.341, 3.147], [-2.518, 2.67, 3.147], [-8.812, 8.902, 3.147], [-7.553, 9.792, 3.147], [-1.259, 1.78, 3.147], [0.0, 2.67, 3.147], [-6.294, 8.014, 4.404], [1.253, 4.45, 4.404], [-1.263, 4.451, 4.405], [-2.524, 3.561, 4.404], [-0.004, 3.559, 4.406], [-7.553, 7.124, 4.405], [-3.781, 4.453, 4.405], [-3.78, 8.012, 4.402], [-5.037, 7.12, 4.406], [-0.004, 0.0, 4.404], [-8.815, 8.013, 4.404], [-5.039, 3.562, 4.404], [-2.52, 2.672, 5.662], [-7.554, 6.23, 5.661], [-1.261, 5.34, 5.663], [-6.296, 8.901, 5.663], [-1.261, 1.781, 5.66], [-0.002, 2.67, 5.663], [1.256, 1.779, 5.662], [-5.036, 6.232, 5.665], [-6.294, 5.341, 5.658], [-3.778, 5.342, 5.661], [-2.519, 6.23, 5.66], [-7.556, 9.791, 5.663], [-5.035, 7.122, 6.921], [-3.776, 4.454, 6.917], [-0.001, 3.56, 6.921], [-6.296, 8.012, 6.919], [-1.261, 4.451, 6.919], [-7.554, 7.119, 6.921], [-2.52, 3.56, 6.92], [-5.032, 3.559, 6.92], [-3.775, 8.012, 6.918], [-8.813, 8.011, 6.919], [-0.001, -0.002, 6.922], [1.259, 4.452, 6.918], [-3.777, 5.344, 8.178], [-2.519, 2.669, 8.179], [-5.038, 6.227, 8.179], [-7.554, 6.227, 8.18], [-6.298, 5.343, 8.181], [-2.516, 6.226, 8.182], [-1.262, 1.783, 8.181], [-0.001, 2.664, 8.178], [-1.258, 5.342, 8.181], [1.258, 1.781, 8.179], [-6.294, 8.905, 8.181], [-7.554, 9.785, 8.182], [-3.771, 7.985, 9.406], [-5.028, 3.584, 9.406], [-3.771, 4.434, 9.407], [-1.253, 4.424, 9.405], [-2.515, 3.584, 9.404], [1.263, 4.428, 9.407], [-7.553, 7.138, 9.409], [-6.292, 7.989, 9.408], [-5.032, 7.139, 9.408], [-8.811, 7.992, 9.407], [0.003, 0.023, 9.406], [0.006, 3.576, 9.405], [-3.775, 5.018, 10.333], [-2.521, 2.996, 10.331], [-5.021, 6.556, 10.336], [-7.551, 6.546, 10.334], [-1.252, 5.012, 10.333], [-6.286, 8.584, 10.332], [-8.809, 8.577, 10.332], [-6.287, 5.016, 10.342], [-1.248, 1.461, 10.342], [0.006, 2.993, 10.333], [-2.514, 6.551, 10.342], [-7.545, 10.121, 10.349], [-1.047, 1.713, 12.65], [-6.031, 5.289, 12.65], [-2.714, 6.468, 12.65], [-7.709, 10.042, 12.652], [-1.83, 4.116, 12.658], [-6.909, 7.653, 12.66], [-3.944, 4.664, 13.701], [0.252, 3.465, 13.702], [-8.138, 5.848, 13.701], [-3.11, 2.297, 13.786], [-4.791, 7.046, 13.792], [-8.983, 8.23, 13.793], [-1.009, 1.689, 15.03], [-2.686, 6.441, 15.031], [-6.037, 5.255, 15.032], [-7.716, 10.001, 15.032], [-1.841, 4.067, 15.033], [-6.882, 7.627, 15.035], [-3.942, 4.659, 16.201], [-8.139, 5.845, 16.202], [0.252, 3.47, 16.201], [-3.106, 2.287, 16.229], [-4.784, 7.035, 16.232], [-8.981, 8.221, 16.232], [-1.844, 4.065, 17.459], [-6.04, 5.252, 17.46], [-7.719, 9.999, 17.46], [-2.684, 6.439, 17.46], [-6.88, 7.626, 17.461], [-1.007, 1.69, 17.459], [-4.782, 7.034, 18.683], [-8.98, 8.22, 18.682], [-3.105, 2.286, 18.682], [-3.944, 4.66, 18.684], [-8.14, 5.847, 18.684], [0.251, 3.472, 18.683], [-2.683, 6.439, 19.908], [-6.879, 7.626, 19.907], [-1.006, 1.69, 19.906], [-6.04, 5.252, 19.908], [-7.719, 9.999, 19.907], [-1.845, 4.064, 19.907], [-8.138, 5.847, 21.164], [0.252, 3.47, 21.163], [-3.943, 4.66, 21.165], [-4.783, 7.033, 21.135], [-8.98, 8.219, 21.134], [-3.106, 2.284, 21.136]]}, "structure_relaxed_in_r2scan": {"lattice_angstrom": [[2.518, 3.561, 0.0], [-10.071, 7.121, 0.0], [-1.274, 1.688, 37.366]], "species": ["Ni", "Ni", "Ni", "Ni", "Ni", "Ni", "V", "V", "V", "Ni", "Ni", "Ni", "Ni", "Ni", "Ni", "Ni", "Ni", "Ni", "H", "H", "H", "H", "H", "H", "H", "H", "H", "H", "H", "H", "C", "C", "C", "C", "C", "C", "C", "C", "C", "C", "C", "C", "C", "C", "C", "C", "C", "C", "C", "C", "C", "C", "C", "C", "C", "C", "C", "C", "C", "C", "C", "C", "C", "C", "C", "C", "C", "C", "C", "C", "C", "C", "C", "C", "C", "C", "C", "C", "C", "C", "C", "C", "C", "C", "C", "C", "C", "C", "C", "C", "C", "C", "C", "C", "C", "C", "C", "C", "C", "C", "C", "C", "C", "C", "C", "C", "C", "C", "C", "C", "C", "C", "C", "C", "C", "C", "C", "C", "C", "C", "C", "C", "C", "C", "C", "C", "C", "C", "C", "C", "C", "C", "C", "C", "C", "C", "C", "C", "C", "C", "C", "C", "C", "C", "C", "C", "C", "C", "C", "C", "C", "C", "C", "C", "C", "C", "C", "C", "C", "C", "C", "C", "C", "C", "C", "C", "C", "C", "C", "C", "C", "C", "C", "C", "C", "C", "C", "C", "C", "C", "C", "C", "C", "C", "C", "C", "C", "C", "C", "C", "C", "C", "C", "C", "C", "C", "C", "C", "C", "C", "C", "C", "C", "C", "C", "C", "C", "C", "C", "C", "C", "C", "C", "C", "C", "C", "C", "C", "C", "C", "C", "C", "H", "H", "H", "H", "H", "H", "H", "H", "H", "H", "H", "H", "Ni", "Ni", "Ni", "Ni", "Ni", "Ni", "Ni", "Ni", "Ni", "V", "V", "V", "Ni", "Ni", "Ni", "Ni", "Ni", "Ni", "V", "V", "V", "Ni", "Ni", "Ni", "Ni", "Ni", "Ni", "Ni", "Ni", "Ni", "V", "V", "V", "Ni", "Ni", "Ni", "Ni", "Ni", "Ni", "Ni", "Ni", "Ni", "V", "V", "V", "Ni", "Ni", "Ni"], "cartesian_positions_angstrom": [[-9.805, 7.127, -15.022], [-0.572, 2.381, -15.023], [-5.607, 5.942, -15.023], [-6.447, 8.315, -15.021], [-1.411, 4.755, -15.021], [-4.768, 3.568, -15.021], [-7.706, 6.535, -13.826], [0.687, 4.16, -13.824], [-3.509, 5.346, -13.825], [-8.546, 8.904, -13.69], [-4.347, 7.724, -13.69], [-2.669, 2.976, -13.688], [-0.57, 2.381, -12.656], [-5.6, 5.941, -12.657], [-6.448, 8.308, -12.654], [-9.807, 7.123, -12.653], [-1.406, 4.753, -12.652], [-4.769, 3.564, -12.653], [-6.296, 8.332, -10.349], [-5.028, 6.8, -10.34], [-1.257, 4.767, -10.354], [-0.002, 3.244, -10.344], [-7.567, 10.36, -10.356], [-2.527, 6.798, -10.35], [-6.305, 4.77, -10.339], [-8.81, 8.338, -10.351], [-7.553, 6.797, -10.331], [-2.524, 3.241, -10.34], [-3.779, 4.773, -10.348], [-1.272, 1.211, -10.345], [-6.299, 8.925, -9.416], [-5.036, 6.211, -9.412], [1.255, 1.798, -9.423], [-7.551, 6.207, -9.409], [-1.259, 5.359, -9.42], [-7.56, 9.773, -9.42], [-0.001, 2.655, -9.416], [-3.778, 5.36, -9.424], [-1.259, 1.8, -9.419], [-6.294, 5.358, -9.413], [-2.52, 2.651, -9.419], [-2.518, 6.21, -9.414], [0.0, 3.565, -8.187], [-0.001, 0.005, -8.191], [-5.036, 7.126, -8.187], [-1.259, 4.445, -8.193], [-6.297, 8.009, -8.189], [-7.553, 7.123, -8.183], [-8.811, 8.009, -8.19], [-2.52, 3.562, -8.188], [-5.035, 3.567, -8.188], [-6.295, 4.447, -8.186], [-1.26, 0.888, -8.19], [-3.776, 4.452, -8.19], [-8.819, 8.899, -6.928], [-7.562, 9.794, -6.926], [-0.004, 2.672, -6.927], [-2.517, 6.232, -6.926], [-1.262, 1.778, -6.927], [-2.523, 2.669, -6.927], [-1.263, 5.335, -6.93], [-7.554, 6.227, -6.923], [-5.039, 6.232, -6.924], [-6.3, 8.904, -6.925], [-3.779, 5.341, -6.926], [-6.295, 5.338, -6.927], [-10.071, 7.122, -5.664], [-5.034, 3.559, -5.666], [-8.809, 8.011, -5.668], [-1.263, 0.89, -5.667], [-6.293, 8.013, -5.667], [-3.776, 4.452, -5.666], [0.0, 3.555, -5.665], [-1.257, 4.448, -5.67], [-5.035, 7.121, -5.665], [-7.55, 7.119, -5.666], [-2.518, 3.559, -5.667], [-6.293, 4.45, -5.668], [-7.558, 9.792, -4.404], [-2.52, 6.232, -4.406], [1.254, 1.779, -4.408], [-6.299, 8.901, -4.406], [-5.035, 6.235, -4.405], [-0.005, 2.671, -4.404], [-1.262, 1.778, -4.406], [-1.263, 5.336, -4.41], [-3.78, 5.34, -4.405], [-7.556, 6.229, -4.406], [-2.521, 2.669, -4.407], [-6.292, 5.34, -4.408], [-7.553, 7.121, -3.147], [-6.294, 8.011, -3.147], [-2.518, 7.121, -3.147], [-3.777, 4.451, -3.147], [-5.036, 7.121, -3.147], [-3.777, 8.011, -3.147], [-2.518, 3.561, -3.147], [-1.259, 4.451, -3.147], [-7.553, 10.682, -3.147], [-8.812, 8.011, -3.147], [0.0, 3.561, -3.147], [-1.259, 0.89, -3.147], [-6.294, 8.902, -1.888], [-7.553, 6.231, -1.888], [-3.777, 5.341, -1.888], [-2.518, 6.231, -1.888], [-6.294, 5.341, -1.888], [-5.036, 6.231, -1.888], [-1.259, 5.341, -1.888], [-2.518, 2.67, -1.888], [-8.812, 8.902, -1.888], [-7.553, 9.792, -1.888], [-1.259, 1.78, -1.888], [0.0, 2.67, -1.888], [-7.553, 7.121, -0.629], [-6.294, 8.011, -0.629], [-2.518, 7.121, -0.629], [-3.777, 4.451, -0.629], [-5.036, 7.121, -0.629], [-3.777, 8.011, -0.629], [-2.518, 3.561, -0.629], [-1.259, 4.451, -0.629], [-7.553, 10.682, -0.629], [-8.812, 8.011, -0.629], [0.0, 3.561, -0.629], [1.259, 4.451, -0.629], [-6.294, 8.902, 0.629], [-7.553, 6.231, 0.629], [-3.777, 5.341, 0.629], [-2.518, 6.231, 0.629], [-6.294, 5.341, 0.629], [-5.036, 6.231, 0.629], [-1.259, 5.341, 0.629], [-2.518, 2.67, 0.629], [-8.812, 8.902, 0.629], [-7.553, 9.792, 0.629], [-1.259, 1.78, 0.629], [0.0, 2.67, 0.629], [-7.553, 7.121, 1.888], [-6.294, 8.011, 1.888], [-2.518, 7.121, 1.888], [-3.777, 4.451, 1.888], [-5.036, 7.121, 1.888], [-3.777, 8.011, 1.888], [-2.518, 3.561, 1.888], [-1.259, 4.451, 1.888], [-7.553, 10.682, 1.888], [-8.812, 8.011, 1.888], [0.0, 3.561, 1.888], [1.259, 4.451, 1.888], [-6.294, 8.902, 3.147], [-7.553, 6.231, 3.147], [-3.777, 5.341, 3.147], [-2.518, 6.231, 3.147], [-6.294, 5.341, 3.147], [-5.036, 6.231, 3.147], [-1.259, 5.341, 3.147], [-2.518, 2.67, 3.147], [-8.812, 8.902, 3.147], [-7.553, 9.792, 3.147], [-1.259, 1.78, 3.147], [0.0, 2.67, 3.147], [-6.298, 8.012, 4.403], [1.257, 4.451, 4.405], [-1.262, 4.454, 4.406], [-2.518, 3.562, 4.403], [-0.004, 3.562, 4.404], [-7.556, 7.122, 4.404], [-3.777, 4.451, 4.405], [-3.78, 8.013, 4.405], [-5.038, 7.122, 4.405], [-0.001, -0.001, 4.406], [-8.814, 8.014, 4.405], [-5.038, 3.563, 4.404], [-2.521, 2.674, 5.662], [-7.557, 6.234, 5.663], [-1.262, 5.344, 5.664], [-6.294, 8.899, 5.664], [-1.264, 1.781, 5.663], [-0.007, 2.672, 5.663], [1.253, 1.783, 5.662], [-5.038, 6.233, 5.666], [-6.298, 5.342, 5.662], [-3.779, 5.341, 5.663], [-2.522, 6.233, 5.663], [-7.554, 9.788, 5.664], [-5.038, 7.12, 6.926], [-3.78, 4.452, 6.922], [-0.004, 3.56, 6.922], [-6.3, 8.008, 6.92], [-1.261, 4.455, 6.921], [-7.562, 7.121, 6.923], [-2.52, 3.562, 6.923], [-5.041, 3.563, 6.922], [-3.782, 8.016, 6.924], [-8.819, 8.015, 6.92], [-0.005, -0.004, 6.923], [1.255, 4.452, 6.921], [-3.78, 5.344, 8.184], [-2.525, 2.67, 8.185], [-5.039, 6.227, 8.188], [-7.558, 6.228, 8.182], [-6.299, 5.345, 8.189], [-2.524, 6.232, 8.185], [-1.266, 1.784, 8.185], [-0.007, 2.668, 8.182], [-1.266, 5.346, 8.184], [1.253, 1.786, 8.182], [-6.294, 8.898, 8.184], [-7.552, 9.783, 8.186], [-3.78, 7.994, 9.42], [-5.039, 3.583, 9.414], [-3.781, 4.434, 9.414], [-1.262, 4.434, 9.412], [-2.522, 3.583, 9.412], [1.257, 4.432, 9.414], [-7.563, 7.14, 9.412], [-6.298, 7.988, 9.416], [-5.037, 7.138, 9.419], [-8.821, 7.998, 9.413], [-0.004, 0.016, 9.415], [-0.003, 3.582, 9.409], [-3.786, 5.019, 10.339], [-2.526, 2.992, 10.338], [-5.037, 6.552, 10.345], [-7.566, 6.557, 10.341], [-1.257, 5.024, 10.34], [-6.297, 8.581, 10.342], [-8.824, 8.593, 10.332], [-6.301, 5.022, 10.355], [-1.263, 1.463, 10.348], [0.002, 2.996, 10.334], [-2.516, 6.558, 10.351], [-7.559, 10.104, 10.348], [-1.019, 1.7, 12.648], [-6.042, 5.266, 12.649], [-2.688, 6.451, 12.647], [-7.721, 10.01, 12.649], [-1.845, 4.08, 12.652], [-6.885, 7.638, 12.654], [-3.944, 4.668, 13.685], [0.25, 3.474, 13.685], [-8.141, 5.854, 13.686], [-3.106, 2.292, 13.82], [-4.784, 7.039, 13.822], [-8.982, 8.228, 13.822], [-1.008, 1.696, 15.017], [-2.686, 6.445, 15.016], [-6.043, 5.258, 15.017], [-7.722, 10.005, 15.016], [-1.847, 4.071, 15.019], [-6.882, 7.632, 15.019], [-3.945, 4.664, 16.189], [-8.141, 5.851, 16.19], [0.251, 3.476, 16.189], [-3.106, 2.29, 16.235], [-4.784, 7.038, 16.235], [-8.981, 8.224, 16.235], [-1.847, 4.07, 17.456], [-6.042, 5.257, 17.455], [-7.721, 10.004, 17.455], [-2.686, 6.444, 17.455], [-6.882, 7.631, 17.456], [-1.008, 1.696, 17.455], [-4.783, 7.037, 18.681], [-8.98, 8.223, 18.681], [-3.106, 2.289, 18.681], [-3.945, 4.663, 18.681], [-8.141, 5.85, 18.681], [0.252, 3.475, 18.681], [-2.686, 6.443, 19.907], [-6.881, 7.63, 19.907], [-1.008, 1.695, 19.907], [-6.042, 5.256, 19.907], [-7.721, 10.003, 19.907], [-1.847, 4.068, 19.907], [-8.14, 5.85, 21.173], [0.251, 3.474, 21.173], [-3.944, 4.662, 21.174], [-4.783, 7.036, 21.127], [-8.98, 8.222, 21.127], [-3.106, 2.288, 21.127]]}}], "notes_on_the_results": {"notes": ["at hole barriers under 0.59 eV the Fermi level is inside r²SCAN's own valence band, whose holes may hold the barrier up", "the search could add or remove atoms at the chemical potentials given, as if from a reservoir, and the interface energy includes what that gained; had the two crystals been their only source, with pure elements left over, the same cells would give 1.99 J/m², or less if those elements reacted in turn"]}, "run_times": ["structure search with the learned potential PET-MAD, 4 runs (188 to 282 atoms): 1,472 to 2,208 s each on 16 vCPUs (AMD EPYC).", "r²SCAN relaxation in our DFT code, 3 runs (188 to 282 atoms): 237 to 1,169 s each on 16 vCPUs (AMD EPYC, Intel Xeon).", "r²SCAN single point in our DFT code, 3 runs (188 to 282 atoms): 1,035 to 2,328 s each on 16 vCPUs (AMD EPYC, Intel Xeon)."]}